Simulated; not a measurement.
{"formula": "K3Ce3PuS8", "space_group": "R-3m", "property": "magnetic ground state among collinear orders", "method": {"name": "r²SCAN+rVV10", "program": "dft", "known_error": "On compounds of Ce, Yb and the actinides in our tests, it told rightly whether a magnet has a net moment or is an antiferromagnet in 29 of 41, and gave moments to 30 of 43 that have no magnetic order."}, "notes": ["The moments are spins alone, and a site's is that within a sphere whose radius is about 0.4 of its atom's shortest bond.", "A label such as S2 counts that element's sites, in the structure's order.", "The values with spin–orbit coupling rest on a further run, with no atom moved and the spins started along c. All the others leave it out. A small change in Ce's spin doesn't show that the coupling matters little.", "The polarisation is averaged over about 0.1 eV.", "One compound that might be among its lowest competing phases, CePu₂S₅ (structure by analogy, space group Pna2_1, with 32 atoms in its primitive cell), went uncalculated, so the energy above the hull may be too low.", "r²SCAN leaves the 4f electron of trivalent Ce at the Fermi level, which can make an insulator a metal. A partly filled 4f shell has several states in r²SCAN, and a calculation can end in one that is up to 0.1 eV per atom above the lowest.", "A partly filled 5f shell has several states in r²SCAN, and a calculation can end in one that is up to 0.1 eV per atom above the lowest, with another gap and another ranking of the magnetic orders.", "The moments on plutonium are the spins alone, without the orbital moment, which opposes the spin and is usually as large or larger. The real moments on plutonium, and their order, may be quite different, or they may vanish. With five 5f electrons plutonium's real moment is about 1 μB at most, and with six it is zero, so a larger spin here doesn't mean a larger real moment.", "r²SCAN+rVV10 can give a metal moments that are too large, or that the real one lacks, and can choose the wrong order.", "The moment on Ce is the spin alone, without the orbital moment, which opposes the spin and is usually larger."], "caution": "Some of these results are doubtful; see the notes after them.", "values": {"magnetic_order": "ferromagnetic", "kind_of_order_is_decided_in_this_method": false, "net_moment_μB_per_formula_unit": 7.0, "magnetisation_T": 0.19, "site_moments_μB": {"Ce": 0.81, "Pu": 4.46, "S2": -0.05}, "spin_polarisation_at_fermi_level_percent": 100, "whole_band_gap_of_the_insulating_spin_eV": 3.06, "with_spin_orbit": {"sizes_of_spin_moments_μB": {"Ce": 0.82, "Pu": 4.23}, "net_spin_moment_μB_per_formula_unit": 6.82}, "without_it_on_the_same_k_points": {"sizes_of_spin_moments_μB": {"Ce": 0.8, "Pu": 4.49}, "net_spin_moment_μB_per_formula_unit": 7.0}}, "structure": {"cell": {"a": 8.307, "c": 21.878}, "sites": [["K", "9d", 0.5, 0, 0.5], ["Ce", "9e", 0.5, 0, 0], ["Pu", "3a", 0, 0, 0], ["S", "6c", 0, 0, 0.2638], ["S", "18h", 0.1635, 0.8365, 0.0666]], "relaxed_in": "r²SCAN+rVV10", "starting_structure": "a calculated one from the Alexandria database"}, "ground_state": {"method": "r²SCAN+rVV10", "program": "dft", "energy_above_hull_meV_per_atom": 17}, "notes_on_the_results": {"notes": ["The magnetic order is undecided, since the lowest states are too close to rank with confidence. One of them has opposed spins and no net moment, and the values are for another.", "This is the lowest state found from 13 collinear starts. With the two compared states relaxed and with the full k-points, the best other state, in which the share of Ce–Ce pairs that are opposed is all at 7.68 Å, lies within 0.1 meV per Ce or Pu atom of it.", "Parallel spins gain 29 meV per Ce or Pu atom on leaving the crystal's symmetry, under which the electrons share a degenerate level's orbitals equally. That comes from filling some of those orbitals rather than others, together with the distortion, and mostly from the filling if the atoms hardly move.", "Spin–orbit coupling, which the search of orders leaves out, splits an f shell's levels by itself, so the real crystal may gain nothing by distorting.", "The ground state's Fermi level lies less than 0.1 eV below a gap of about 0.5 eV, with 1 hole between them for every 15 atoms. It is a half-metal, with its gap in the minority spin. r²SCAN puts the filled 5f levels of plutonium too high and the empty ones too low, which can close a gap, and then makes its magnetic order and spin polarisation unreliable."]}}